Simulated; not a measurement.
{"formula": "NH4Cu(HSeO3)2Cl", "space_group": "Pnma", "property": "orbital make-up of the electronic states", "method": {"name": "r²SCAN+U (U = 3 eV on Cu), with Löwdin's projections of the states", "program": "our DFT code", "known_error": "In our tests on eleven compounds of Cr to Ni, VASP's U, which acts on other orbitals than our DFT code's, gave the d states 1 to 9 points more of the valence edge, in one made the lowest empty state another band's, and moved the d states' centre up by up to 0.4 eV and the anion's p down by up to 0.6 in the five where those were compared, while another choice of orbitals often changes a share by 10 to 60% of itself."}, "notes": ["Our DFT code projects the states on free atoms' orbitals, made orthogonal by Löwdin's method, and our own script averages over energy, so counts and shares are approximate.", "A shell's centre is the mean energy of the middle 80% of its filled states, over all its element's atoms, and its marks are the means around their 10% and 90% points. Its count includes its share of the bonds, so a formally empty shell has one too.", "What a shell has below the lowest energy that is counted, as in the 2s bands of N, O and F, is left out, so its count can be short.", "Energies are from the valence-band top, and states are counted down to −12 eV. A shell may have gaps between its marks, so its centre is a mean and needn't be a level. Weight in a distant band can pull a mark far out, and the centre too.", "The U lowers the filled states of the shell that it acts on and raises the empty ones, so these figures depend on its size.", "The shares of the highest filled and the lowest empty state are means over any states that are degenerate with them. Those within 0.3 eV can differ, since a flatter band nearby can outweigh that state.", "The rest of the states lies in shells that aren't named, such as most elements' outer s, or in no orbital, as between the atoms. Most metals' empty p shells aren't projected on, so their neighbours' counts and shares take in part of that weight.", "These states are calculated without spin–orbit coupling, which would split Se 4p.", "The remaining notes are on the crystal's structure and ground state.", "In our tests on ten oxides and oxychlorides of divalent Cu, the gap in r²SCAN with a U missed measured ones by 0.4 eV on average, and was from 1.0 too narrow to 0.4 too wide.", "r²SCAN+U can choose the wrong magnetic order, or give one to a crystal that really has none."], "caution": "The crystal's structure or ground state is in some doubt; see the notes after the results.", "values": {"filled_shells": {"N 2p": {"electrons_per_atom": 4.2, "centre_eV": -7.33, "lower_mark_eV": -7.5, "upper_mark_eV": -6.1}, "H 1s": {"electrons_per_atom": 0.4, "centre_eV": -7.29, "lower_mark_eV": -8.7, "upper_mark_eV": -4.9}, "Cu 3d": {"electrons_per_atom": 9.2, "centre_eV": -3.27, "lower_mark_eV": -5.4, "upper_mark_eV": -1.4}, "Se 4p": {"electrons_per_atom": 2.1, "centre_eV": -4.99, "lower_mark_eV": -7.5, "upper_mark_eV": -1.5}, "Cl 3p": {"electrons_per_atom": 5.7, "centre_eV": -0.49, "lower_mark_eV": -1.6, "upper_mark_eV": -0.2}, "O 2p": {"electrons_per_atom": 4.9, "centre_eV": -3.25, "lower_mark_eV": -7.3, "upper_mark_eV": -0.9}}, "shares_within_0.3_eV_of_the_valence_band_top_percent": {"Cl 3p": 62, "O 2p": 24, "Cu 3d": 8, "Se 4p": 2, "the rest": 4}, "shares_within_0.3_eV_of_the_conduction_band_bottom_percent": {"Cu 3d": 66, "O 2p": 26, "Se 4p": 2, "the rest": 6}, "shares_of_the_highest_filled_state_percent": {"Cl 3p": 55, "O 2p": 25, "Cu 3d": 15, "Se 4p": 1, "the rest": 3}, "shares_of_the_lowest_empty_state_percent": {"Cu 3d": 67, "O 2p": 25, "Se 4p": 2, "the rest": 6}}, "structure": {"cell": {"a": 8.967, "b": 12.081, "c": 7.277}, "sites": [["N", "4c", 0.1747, 0.25, 0.3501], ["H", "4c", 0.0795, 0.25, 0.428], ["H", "4c", 0.1424, 0.25, 0.2133], ["H", "8d", 0.0548, 0.5752, 0.6079], ["H", "8d", 0.2357, 0.1799, 0.3775], ["Cu", "4a", 0, 0, 0], ["Se", "8d", 0.192, 0.5763, 0.3407], ["Cl", "4c", 0.0235, 0.25, 0.952], ["O", "8d", 0.045, 0.5005, 0.2619], ["O", "8d", 0.1089, 0.634, 0.536], ["O", "8d", 0.209, 0.5276, 0.9399]], "relaxed_in": "r²SCAN+U (U = 3 eV on Cu)", "starting_structure": "a calculated one from the Materials Project"}, "ground_state": {"method": "r²SCAN+U", "program": "our DFT code", "energy_above_hull_meV_per_atom": 45, "magnetic_order": "antiferromagnetic"}, "notes_on_the_results": {"notes": ["The remaining notes are on the crystal's structure and ground state.", "The electrons with a U may settle in several states, and this is the lowest that a search found in this cell."]}, "run_times": {"this_property": ["Our DFT code, r²SCAN+U single point with density of states (68 atoms, 36 k-points, 280-point k-mesh for the density of states, spin-polarised): 5.6 min on 16 vCPUs (AMD EPYC)."]}}